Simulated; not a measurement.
{"material": "amorphous SiO₂/largely crystalline HfO₂ with an oxide layer of 50% Al and 50% Be, at 3.6×10¹⁴ cations/cm²", "family": "thinner and thicker dipole layers between amorphous silica and largely crystalline hafnia", "design": {"dopant": "Be", "codopant": "Al", "share": 50, "cations": 4}, "added_cations_1e14_per_cm2": {"Al": 1.81, "Be": 1.81}, "method": "Learned potentials made this structure. NEP89 quenched the two films, and PET-MAD relaxed them, and then, with every mass set to 25 u, melted the middle of the stack at 5000 K, held it at 3200 K for 4.5 ps, cooled it to 1400 K in 9 ps and then to 100 K, and relaxed it. r²SCAN at 500 eV (PAW, Γ point, dipole correction) then relaxed it for up to 12 steps, towards 0.12 eV/Å. Atoms tagged 0 stayed where the potentials put them, and those tagged 2 moved as one body. The undoped stacks' and crystalline oxides' values were calculated beforehand in the DFT code, with the same PAW files. A threshold shift is the vacuum step of a blank, which is the same stack with a layer of HfO₂, less this stack's. The blank's layer has as many cations as this one. What HSE06 adds to the blank is taken from a blank with eight. No cell was tested for whether bonds still join the silica to the hafnia.", "check_against_measurements": "At this dose the method failed its check. With La, Al and Y, mean shifts from the blank were 0.165 V off, where predicting no shift gives 0.166, though the three came out in the measured order. From the stack with no layer, which wasn't the check's zero, they were 0.05 V off. The measured values were interpolated or scaled from other doses, and the other elements and quantities are unchecked at this one. Measured with Al alone, in other stacks: +40 mV for each 10¹⁴/cm² (Suarez-Segovia et al., IEEE Electron Device Letters), and +0.12 V for 0.56 nm of its oxide (Zheng et al., IEEE Transactions on Electron Devices, 2022). No measured shift was compared for Be.", "limits": "There is no silicon channel, gate metal or fixed charge, and the layer was put at the interface by hand. The potentials have no explicit long-range electrostatics. PET-MAD's energies favour large dipoles more than r²SCAN's do, so it probably exaggerates differences between layers. The slab's free faces can set its gap. The melt's height is fixed by an assumed volume for each oxide, which the added thickness mostly repeats.", "note": "This is one small glass. Its step scatters from glass to glass by 0.6 to 1.2 V, depending on the layer, so only the mean of many is a prediction. A state's shares are as the DFT code divides it among the atoms, and another division would give other shares.", "zero_of_the_shifts": "The blank only adds HfO₂ to HfO₂, which should shift nothing, yet its vacuum step lies 0.21 ± 0.05 V from that of the stack with no layer, for an unknown cause. So the zero of these shifts is unsure by about that much, and those from the blank were mostly more negative than the measured ones.", "threshold_shift_of_all_cells_V": {"mean": 0.135, "standard_error": 0.071, "cells": 126, "mean_from_the_stack_with_no_layer": 0.341}, "r2SCAN": {"vacuum_step_hafnia_less_silica_eV": -0.361, "slab_gap_eV": 3.012, "highest_filled_state_shares": {"O": 0.93, "Si": 0.0, "Hf": 0.06, "Al": 0.01, "Be": 0.0}, "lowest_empty_state_shares": {"O": 0.5, "Si": 0.5, "Hf": 0.0, "Al": 0.0, "Be": 0.0}, "threshold_shift_V": 0.07, "largest_force_left_eV_per_angstrom": 1.155, "dopants": {"Al": {"effective_coordination_number": 4.78, "oxygen_bond_angstrom": 1.848, "share_of_its_oxygens_on_Si": 0.2, "share_of_its_oxygens_on_Hf": 0.9}, "Be": {"effective_coordination_number": 2.86, "oxygen_bond_angstrom": 1.539, "share_of_its_oxygens_on_Si": 0.83, "share_of_its_oxygens_on_Hf": 0.17}}, "Si_O_Si_bridges": 42, "oxygens_on_one_Si": 11, "O_O_bonds": 0}, "structure_from_the_learned_potentials": {"cell_angstrom": [10.5, 10.5, 27.0], "elements": "O O O O Si O O Si O Si O Si O O O O O Si Si O O Si Si Si O Si O O O Si O O O Si Si O O O Si O Si O O Si O Si O O Si O O O O O Si O O O O O O Si O Si Si O O O Si O O Si O O Hf O O O O O Hf O Hf Hf O O O Hf Hf O Hf Hf O O Hf Hf O O O O O O O O O Hf O O Hf Hf O O O O O O O Hf O O O Hf Hf Hf O Hf Hf O O O Hf O O O Hf O O O Hf O Hf O Hf O Al Be Be O O O Al O O", "tags": "111010101100111010101010011111110101000001110000000000011001110011110001112212122212112122222111111122121221212212112121112111222212211221112122111111111", "positions_angstrom": [[3.143, 5.384, 11.575], [7.935, 8.264, 9.681], [2.398, 6.13, 16.509], [5.884, 2.443, 5.45], [2.045, 3.564, 14.132], [0.564, 1.267, 5.365], [9.692, 1.791, 11.954], [8.22, 1.629, 8.25], [9.019, 6.013, 9.146], [4.156, 5.622, 10.337], [4.979, 0.571, 7.215], [3.121, 4.092, 7.633], [8.036, 10.283, 11.417], [1.018, 9.017, 10.068], [1.403, 4.942, 13.404], [8.508, 2.124, 5.21], [9.71, 8.306, 11.724], [9.2, 8.319, 5.827], [1.766, 9.101, 8.68], [8.0, 7.351, 5.221], [5.317, 0.562, 9.879], [5.835, 0.018, 8.468], [8.174, 8.697, 11.248], [1.862, 1.843, 8.727], [3.276, 1.653, 5.581], [4.406, 8.111, 8.808], [8.46, 1.957, 9.764], [3.474, 4.914, 9.011], [0.614, 5.917, 10.909], [1.713, 5.9, 12.114], [10.162, 3.803, 10.093], [1.681, 7.533, 12.405], [7.012, 6.582, 7.498], [9.692, 5.303, 10.445], [3.934, 6.487, 6.12], [3.308, 9.324, 8.841], [9.583, 1.3, 7.447], [5.411, 6.386, 5.425], [4.66, 1.943, 6.4], [0.157, 7.94, 5.178], [6.974, 6.236, 5.897], [0.62, 1.497, 9.695], [3.183, 1.952, 9.576], [9.893, 2.274, 10.455], [1.915, 0.639, 7.636], [9.534, 1.0, 5.843], [1.792, 3.168, 7.765], [2.84, 7.321, 5.26], [8.152, 7.243, 8.458], [7.395, 0.229, 8.062], [2.162, 9.77, 5.375], [4.149, 7.168, 7.561], [7.429, 4.682, 5.579], [3.195, 5.057, 6.345], [1.643, 8.293, 5.758], [3.16, 0.445, 11.666], [4.107, 7.258, 10.104], [9.048, 9.944, 5.576], [7.467, 2.858, 7.492], [7.132, 7.854, 12.114], [4.866, 2.51, 11.562], [8.401, 0.914, 12.566], [4.41, 3.12, 7.489], [1.981, 0.748, 5.99], [4.154, 1.346, 10.776], [3.588, 3.788, 14.526], [5.753, 8.897, 8.51], [4.188, 6.59, 14.299], [7.337, 3.072, 5.884], [9.196, 7.953, 7.43], [1.437, 8.235, 7.354], [0.768, 8.722, 11.764], [8.988, 0.184, 13.863], [0.434, 8.448, 18.152], [2.203, 0.495, 21.394], [0.45, 6.893, 21.818], [6.239, 3.535, 16.006], [2.206, 9.742, 19.81], [6.928, 6.258, 14.487], [5.704, 9.749, 19.806], [9.202, 0.496, 21.392], [5.703, 7.222, 20.007], [9.331, 9.807, 17.597], [5.703, 0.499, 21.391], [7.362, 5.805, 17.847], [7.488, 3.257, 18.222], [5.703, 1.972, 20.001], [6.921, 5.891, 12.296], [7.454, 8.336, 20.29], [7.454, 4.453, 21.763], [5.703, 5.748, 21.395], [0.455, 3.081, 20.292], [3.954, 4.452, 21.767], [0.477, 3.244, 18.162], [7.172, 7.092, 16.27], [0.128, 2.009, 16.519], [3.793, 0.508, 17.449], [3.854, 8.481, 18.14], [5.696, 5.421, 10.748], [8.644, 5.294, 11.667], [0.453, 4.451, 21.763], [9.204, 7.217, 19.997], [9.039, 3.4, 16.228], [7.456, 6.896, 21.817], [7.575, 8.732, 17.922], [7.454, 3.085, 20.289], [2.203, 7.214, 20.004], [8.856, 0.989, 16.665], [3.952, 8.334, 20.294], [9.143, 4.811, 17.662], [7.454, 9.703, 21.765], [0.452, 9.701, 21.761], [9.969, 8.958, 15.779], [2.203, 1.964, 20.002], [6.116, 4.196, 13.093], [1.805, 2.254, 13.265], [3.951, 6.894, 21.822], [5.784, 4.407, 17.749], [9.204, 1.967, 20.003], [9.194, 6.474, 16.285], [3.891, 3.702, 18.085], [2.059, 4.461, 17.577], [3.953, 3.085, 20.292], [3.875, 7.492, 15.961], [5.23, 5.992, 16.612], [2.245, 9.92, 17.65], [2.203, 5.745, 21.396], [5.703, 4.5, 19.808], [3.953, 1.644, 21.818], [3.955, 9.702, 21.767], [5.2, 4.847, 14.683], [7.452, 1.646, 21.816], [9.201, 9.745, 19.807], [0.978, 9.982, 12.816], [5.518, 9.962, 17.637], [9.204, 4.494, 19.806], [0.453, 1.642, 21.821], [0.44, 5.741, 17.94], [0.58, 7.265, 16.553], [2.165, 8.642, 16.019], [9.203, 5.747, 21.39], [7.172, 1.844, 12.873], [0.454, 8.33, 20.289], [2.206, 4.493, 19.811], [7.532, 2.303, 16.621], [6.046, 2.748, 12.449], [2.07, 0.875, 12.633], [6.432, 0.998, 17.055], [5.663, 8.581, 16.094], [1.402, 3.534, 15.728], [0.003, 10.128, 14.436], [0.999, 0.697, 15.368], [0.535, 0.529, 17.948]]}, "structure_after_r2SCAN": {"cell_angstrom": [10.5, 10.5, 27.0], "elements": "O O O O Si O O Si O Si O Si O O O O O Si Si O O Si Si Si O Si O O O Si O O O Si Si O O O Si O Si O O Si O Si O O Si O O O O O Si O O O O O O Si O Si Si O O O Si O O Si O O Hf O O O O O Hf O Hf Hf O O O Hf Hf O Hf Hf O O Hf Hf O O O O O O O O O Hf O O Hf Hf O O O O O O O Hf O O O Hf Hf Hf O Hf Hf O O O Hf O O O Hf O O O Hf O Hf O Hf O Al Be Be O O O Al O O", "tags": "111010101100111010101010011111110101000001110000000000011001110011110001112212122212112122222111111122121221212212112121112111222212211221112122111111111", "positions_angstrom": [[3.17, 5.198, 11.446], [7.983, 8.323, 9.661], [1.728, 5.841, 15.99], [5.884, 2.443, 5.45], [1.662, 3.29, 13.754], [0.564, 1.267, 5.365], [9.57, 2.012, 11.955], [8.22, 1.629, 8.25], [8.977, 5.994, 9.098], [4.155, 5.632, 10.239], [4.979, 0.571, 7.215], [3.121, 4.092, 7.633], [8.315, 10.178, 11.725], [0.976, 8.963, 9.976], [1.135, 4.689, 12.986], [8.508, 2.124, 5.21], [9.721, 8.047, 11.635], [9.2, 8.319, 5.827], [1.772, 9.141, 8.631], [8.0, 7.351, 5.221], [5.336, 0.554, 9.876], [5.835, 0.018, 8.468], [8.223, 8.62, 11.266], [1.862, 1.843, 8.727], [3.276, 1.653, 5.581], [4.392, 8.121, 8.804], [8.438, 1.857, 9.784], [3.446, 4.948, 8.948], [0.707, 5.854, 10.614], [1.716, 5.752, 11.907], [10.094, 3.769, 9.902], [1.69, 7.372, 12.227], [7.012, 6.582, 7.498], [9.722, 5.275, 10.34], [3.934, 6.487, 6.12], [3.312, 9.348, 8.799], [9.583, 1.3, 7.447], [5.411, 6.386, 5.425], [4.66, 1.943, 6.4], [0.157, 7.94, 5.178], [6.974, 6.236, 5.897], [0.618, 1.489, 9.711], [3.184, 1.931, 9.599], [9.866, 2.284, 10.423], [1.915, 0.639, 7.636], [9.534, 1.0, 5.843], [1.792, 3.168, 7.765], [2.84, 7.321, 5.26], [8.152, 7.243, 8.458], [7.395, 0.229, 8.062], [2.162, 9.77, 5.375], [4.149, 7.168, 7.561], [7.429, 4.682, 5.579], [3.195, 5.057, 6.345], [1.643, 8.293, 5.758], [3.061, 0.139, 11.456], [4.025, 7.268, 10.096], [9.048, 9.944, 5.576], [7.467, 2.858, 7.492], [7.128, 7.761, 12.024], [4.786, 2.138, 11.808], [8.56, 0.962, 12.737], [4.41, 3.12, 7.489], [1.981, 0.748, 5.99], [4.09, 1.169, 10.78], [3.148, 3.552, 14.269], [5.75, 8.894, 8.526], [3.597, 6.318, 13.764], [7.337, 3.072, 5.884], [9.196, 7.953, 7.43], [1.437, 8.235, 7.354], [0.754, 8.527, 11.595], [9.505, 0.603, 14.035], [-0.184, 8.119, 17.579], [1.502, 0.12, 20.794], [-0.251, 6.519, 21.218], [5.648, 3.291, 15.396], [1.505, 9.367, 19.209], [6.38, 6.142, 14.072], [5.003, 9.374, 19.206], [8.501, 0.121, 20.792], [5.002, 6.847, 19.407], [8.674, 9.498, 17.076], [5.002, 0.124, 20.79], [6.673, 5.446, 17.363], [6.777, 2.881, 17.609], [5.002, 1.597, 19.4], [6.927, 5.764, 12.114], [6.753, 7.961, 19.69], [6.753, 4.078, 21.163], [5.002, 5.373, 20.795], [-0.246, 2.706, 19.692], [3.253, 4.078, 21.166], [-0.223, 2.885, 17.528], [6.465, 6.853, 15.92], [-0.545, 1.62, 15.897], [3.16, 0.274, 17.321], [3.114, 8.144, 17.46], [5.713, 5.439, 10.526], [8.742, 5.252, 11.612], [-0.248, 4.076, 21.163], [8.503, 6.842, 19.397], [8.398, 3.078, 15.621], [6.755, 6.521, 21.217], [6.869, 8.421, 17.368], [6.753, 2.711, 19.689], [1.502, 6.839, 19.404], [8.137, 0.699, 16.287], [3.251, 7.959, 19.694], [8.455, 4.45, 17.081], [6.752, 9.328, 21.165], [-0.249, 9.326, 21.16], [9.415, 8.734, 15.263], [1.502, 1.589, 19.402], [6.089, 4.019, 12.758], [1.589, 1.985, 12.852], [3.25, 6.519, 21.222], [5.084, 4.054, 17.15], [8.503, 1.592, 19.402], [8.494, 6.227, 15.809], [3.203, 3.359, 17.5], [1.379, 4.122, 17.011], [3.252, 2.71, 19.691], [3.176, 7.209, 15.417], [4.578, 5.701, 16.057], [1.575, 9.708, 17.054], [1.502, 5.37, 20.795], [5.002, 4.125, 19.208], [3.251, 1.269, 21.218], [3.253, 9.328, 21.167], [4.73, 4.666, 14.092], [6.751, 1.271, 21.215], [8.5, 9.37, 19.207], [0.904, 9.789, 12.631], [4.85, 9.698, 17.069], [8.503, 4.119, 19.206], [-0.248, 1.268, 21.221], [-0.248, 5.38, 17.36], [-0.107, 6.922, 16.016], [1.412, 8.361, 15.232], [8.502, 5.372, 20.789], [7.169, 1.612, 13.161], [-0.247, 7.956, 19.689], [1.504, 4.118, 19.21], [6.853, 1.979, 15.964], [6.052, 2.472, 12.536], [1.94, 0.596, 12.374], [5.69, 0.676, 16.268], [4.945, 8.296, 15.557], [0.781, 3.198, 15.173], [0.194, 9.709, 14.34], [1.067, 0.356, 15.35], [-0.211, 0.207, 17.443]]}, "run_times": ["melt and quench of 2 cells with the learned potential PET-MAD, 64 runs (153 atoms): 2,022 to 5,559 s each on 4 vCPUs (AMD EPYC, Intel Xeon).", "r²SCAN relaxation, 128 runs (153 atoms): 87 to 717 s each on 16 vCPUs (AMD EPYC, Intel Xeon).", "HSE06 single point, 4 runs (153 atoms): 352 to 826 s each on 16 vCPUs (AMD EPYC, Intel Xeon)."]}